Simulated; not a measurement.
{"formula": "Lu5Sn3", "space_group": "P6_3/mcm", "property": "plasma frequency and Fermi velocity", "method": {"name": "r²SCAN", "program": "The DFT code and BoltzTraP2 26.3.1", "known_error": "In our tests on 28 metals, its plasma frequencies missed the measured ones by 13% in the median and were mostly too high, most of all in the magnets Fe and FeSn, at 1.7 and 2.6 times the measured."}, "notes": ["BoltzTraP2 interpolated the bands from 14663 irreducible k-points. The sums over the Fermi surface are at 300 K, without spin–orbit coupling. The plasma frequency is Drude's, unscreened. All electrons are taken to have one mean free path λ, which isn't calculated. Correlations that make electrons heavier are left out."], "structure": {"cell": {"a": 8.717, "c": 6.356}, "sites": [["Lu", "4d", "1/3", "2/3", 0], ["Lu", "6g", 0.2374, 0, 0.25], ["Sn", "6g", 0.6054, 0, 0.25]], "relaxed_in": "r²SCAN", "starting_structure": "a calculated one from the Materials Project"}, "values": {"plasma_frequency_eV": 1.96, "rms_fermi_velocity_1e5_m_per_s": 2.69, "resistivity_times_mean_free_path_1e-16_ohm_m2": 39.1, "lowest_plasma_frequency_eV": 1.89, "highest_plasma_frequency_eV": 2.09, "resistivity_times_mean_free_path_along_best_axis_1e-16_ohm_m2": 31.9, "resistivity_times_mean_free_path_along_worst_axis_1e-16_ohm_m2": 44.1}, "ground_state": {"method": "r²SCAN", "program": "dft", "energy_above_hull_meV_per_atom": 0, "magnetic_order": "none"}, "notes_on_the_results": {"notes": ["The plasma frequency is 1.89 eV in the ab plane and 2.09 along c, with a root mean square of 1.96. On their own k-mesh, these sums have 0.53 states per eV and atom at the Fermi level.", "The resistivity times λ is 44.1 × 10⁻¹⁶ Ω m² in the ab plane and 31.9 along c, with a harmonic mean of 39.1."]}, "run_times": {"this_property": ["r²SCAN single point with band energies, 28 runs (16 atoms, 150 k-points): from 16 s (bands at 30 k-points) to 3.4 min (bands at 1,467 k-points) on 16 vCPUs (AMD EPYC), summing to 51 min.", "BoltzTraP2, band interpolation and Boltzmann transport, 6 runs (16 atoms, 7 bands): from 3 s (30 irreducible k-points) to 42 s (1,911 irreducible k-points) on 4 vCPUs (AMD EPYC), summing to 65 s.", "BoltzTraP2, band interpolation and Boltzmann transport, 2 runs (16 atoms, 7 bands): 3.0 min (5,280 irreducible k-points) and 27 min (14,663 irreducible k-points) on 32 vCPUs (Intel Xeon).", "Together these used 30 vCPU-hours."]}}